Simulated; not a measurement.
{"formula": "RbIO4", "space_group": "I4_1/a", "property": "electric field gradients and quadrupole couplings", "method": {"name": "r²SCAN", "program": "dft", "known_error": "In our tests on 74 crystals, 83 quadrupole couplings of various elements lay typically 10% from the measured ones, and within 25% four times in five, though small ones can be far off."}, "notes": ["The gradients are for atoms at rest. Vzz is the tensor's principal value of largest size. A coupling is the size of eQVzz/h, for the isotope's tabulated quadrupole moment Q (Stone, IAEA, INDC(NDS)-0833, 2021).", "Spin–orbit coupling is left out, which can move the gradients at and beside I. In our tests it moved some heavy elements' by next to nothing, and Bi's in Bi₂Se₃ by over half.", "The remaining notes are on the crystal's structure and ground state.", "The gap in r²SCAN is typically 20 to 30% too narrow, by our tests."], "structure": {"origin_choice": 2, "cell": {"a": 5.954, "c": 12.894}, "sites": [["Rb", "4a", 0, 0.25, 0.125], ["I", "4b", 0, 0.25, 0.625], ["O", "16f", 0.1263, 0.0386, 0.7027]], "relaxed_in": "r²SCAN", "starting_structure": "a measured one from the Crystallography Open Database"}, "values": {"sites": {"Rb": {"Vzz_1e21_V_per_m2": -0.35, "asymmetry": 0.0, "isotope": "87Rb", "quadrupole_coupling_size_MHz": 1.12, "highest_NQR_line_MHz": 0.56}, "I": {"Vzz_1e21_V_per_m2": 0.49, "asymmetry": 0.0, "Vzz_axis": "along c", "isotope": "127I", "quadrupole_coupling_size_MHz": 8.16, "highest_NQR_line_MHz": 2.45}, "O": {"Vzz_1e21_V_per_m2": 18.6, "asymmetry": 0.03, "isotope": "17O", "quadrupole_coupling_size_MHz": 11.5, "highest_NQR_line_MHz": 3.45}}}, "ground_state": {"method": "r²SCAN", "program": "dft", "energy_above_hull_meV_per_atom": 93, "magnetic_order": "none"}, "notes_on_the_results": {"notes": ["By Löwdin's projections, I's p orbital along the axis of Vzz holds 0.86 electrons, and the two across it 0.85 each on average. These counts move charge from anions to cations, so they compare only between sites with like neighbours, and to about 0.03 electron. In our tests an imbalance of under 0.2 electron followed the gradient poorly."]}, "run_times": {"this_property": ["r²SCAN single point with electric field gradients (12 atoms, 200 k-points): 9 s on 4 vCPUs (AMD EPYC).", "r²SCAN single point (12 atoms, 200 k-points): 14 s on 4 vCPUs (AMD EPYC).", "Together these used 92 vCPU-seconds."]}}